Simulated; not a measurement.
{"formula": "La2Y3Co", "space_group": "P-1", "property": "altermagnetism and spin splitting", "method": {"name": "r²SCAN", "program": "dft", "known_error": "Its classing of a given order agreed with a second analysis for all 137 antiferromagnets in our tests, so it is as sure as the calculated order and structure."}, "notes": ["The remaining notes are on the crystal's structure and ground state.", "r²SCAN puts the magnetic metals Cr, Fe and Co too low in energy beside many of their compounds, so one that has been made can seem unstable, most of all where that element is among its competing phases.", "r²SCAN can give a metal moments that are too large, or that the real one lacks, and can choose the wrong order."], "structure": {"cell": {"a": 6.737, "b": 6.848, "c": 8.605, "alpha": 80.25, "beta": 71.53, "gamma": 81.68}, "sites": [["La", "2i", 0.1259, 0.1724, 0.0858], ["La", "2i", 0.2826, 0.6668, 0.1514], ["Y", "2i", 0.0969, 0.22, 0.4809], ["Y", "2i", 0.3115, 0.4838, 0.6797], ["Y", "2i", 0.4019, 0.9419, 0.715], ["Co", "2i", 0.3247, 0.8103, 0.4397]], "relaxed_in": "r²SCAN", "starting_structure": "a calculated one from the Alexandria database"}, "values": {"is_altermagnet": false, "largest_spin_moment_within_a_sphere_μB": 0.93}, "ground_state": {"method": "r²SCAN", "program": "dft", "energy_above_hull_meV_per_atom": 77, "magnetic_order": "antiferromagnetic"}, "notes_on_the_results": {"notes": ["In the calculated order, spins are parallel out to 4.66 Å, and opposed in all of the Co–Co pairs at 4.68 Å and in all at 6.27 Å. The real crystal's pattern can be another.", "It isn't an altermagnet, since a translation takes one spin's atoms to the other's, which makes the two spins' bands the same at every k-point. None of the orders that were searched is one."]}}